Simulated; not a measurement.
{"formula": "PdSO4", "space_group": "P4_2/m", "property": "refractive index and optical absorption", "method": {"name": "r²SCAN by independent particles, moved to HSE06's gap, without excitons, local fields, phonons or spin–orbit coupling", "program": "dft", "known_error": "In our tests on 54 crystals with direct gaps over 1.2 eV, it missed the refractive index measured below the gap by 3% on average, while Abbe numbers were about a quarter too high, and absorption near the edge was often only half the measured."}, "notes": ["If this gap lies between the filled and the empty d levels of Pd, excitations within that shell can absorb light far below it.", "The onsets share the error of HSE06's gap. We have no test on such crystals, and in our tests on nine compounds of Pd, Pt or Ir without moments, none an oxide, fluoride or chloride, HSE06 missed the measured gap by 0.3 eV on average, either way.", "The remaining notes are on the crystal's structure and ground state.", "In our tests on compounds of Rh, Ir, Pd, Pt or Au with oxygen or a halogen, the gap in r²SCAN was typically 30 to 50% narrower than HSE06's, which may itself be too wide."], "structure": {"cell": {"a": 4.302, "c": 8.877}, "sites": [["Pd", "2c", 0, 0.5, 0], ["S", "2e", 0, 0, 0.25], ["O", "8k", 0.1872, 0.217, 0.1569]], "relaxed_in": "r²SCAN", "starting_structure": "a calculated one from the Open Quantum Materials Database"}, "values": {"refractive_index_at_long_wavelengths": 1.89, "electronic_permittivity": 3.57, "refractive_index_at_589_nm": 1.95, "refractive_index_at_589_nm_by_polarisation": {"across c": 1.87, "along c": 2.1}, "birefringence_at_long_wavelengths": 0.189, "birefringence_at_589_nm": 0.229, "abbe_number": 19, "onset_of_direct_absorption_at_1_per_μm_eV": 3.8, "onset_above_band_gap_eV": 0.21, "onset_of_direct_absorption_at_10_per_μm_eV": 3.87, "direct_absorption_at_589_nm_per_μm": 0, "efficiency_of_an_ideal_solar_cell_0.5_μm_thick_by_direct_absorption_percent": 0.2}, "ground_state": {"method": "r²SCAN", "program": "dft", "energy_above_hull_meV_per_atom": 0, "magnetic_order": "none"}, "notes_on_the_results": {"notes": ["Every transition is moved up by 1.70 eV, which makes the least direct gap 3.79 eV, as in HSE06. The band gap in HSE06 is 3.59 eV, and without phonons nothing is absorbed between the two.", "The transition across r²SCAN's least direct gap, at M, is forbidden or nearly so: its Kane energy 2|p|²/m is under 0.01 eV. The first transition at that point whose mean Kane energy is 1 eV or more lies 1.76 eV higher. But absorption is strong just above that gap, so the transition across the least direct gap doesn't describe the edge.", "The polarisations' onsets lie close together: their spread, from where one reaches 1 per μm to where all do, is 0.02 eV.", "Up to 11 eV, the mean ε₂, smoothed, has 5 peaks, of which the lowest in energy and the most prominent are 2.0 at 4.0 eV, 3.4 at 4.5 eV, 6.4 at 5.7 eV and 2.7 at 7.2 eV."]}, "run_times": {"this_property": ["HSE06 single point (12 atoms, 64 k-points): 12 s on 16 vCPUs (AMD EPYC).", "r²SCAN single point with independent-particle optics, 2 runs (12 atoms, 100 k-points): 10 s (1 k-point for the optics, 28 empty bands) and 2.6 min (46 empty bands) on 4 vCPUs (AMD EPYC).", "Together these used 14 vCPU-minutes."]}}